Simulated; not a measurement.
{"formula": "CaRhAsO6", "space_group": "P-31c", "property": "magnetic ground state among collinear orders", "method": {"name": "r²SCAN", "program": "dft", "known_error": "On oxides and halides that come out as metals without a U in our tests, it told rightly whether a magnet has a net moment or is an antiferromagnet in 25 of 44, and gave moments to 32 of 38 that have no magnetic order. Its competing phases and elements may have used one too. Put on one zero, their energies agreed within 0.13 meV per atom in nine of ten, but about one magnetic run in fifty ended in another state."}, "notes": ["The moments are spins alone, and a site's is that within a sphere whose radius is about 0.4 of its atom's shortest bond. That holds only a third to three quarters of a 4d or 5d ion's spin.", "Without a U, r²SCAN can turn an insulating oxide or halide with moments into a metal.", "r²SCAN can give a metal moments that are too large, or that the real one lacks, and can choose the wrong order."], "caution": "Some of these results are doubtful; see the notes after them.", "values": {"magnetic_order": "ferromagnetic", "kind_of_order_is_decided_in_this_method": false, "net_moment_μB_per_formula_unit": 2.0, "magnetisation_T": 0.21, "site_moments_μB": {"Rh": 0.83, "O": 0.14}, "spin_polarisation_at_fermi_level_percent": -100, "whole_band_gap_of_the_insulating_spin_eV": 3.14, "list_of_orders": [{"order": "parallel spins", "energy_meV_per_magnetic_atom": 0}, {"order": "spins opposed in none of the Rh–Rh pairs at 5.00 Å and half at 5.80 Å", "energy_meV_per_magnetic_atom": 0.2}, {"order": "spins opposed in none of the Rh–Rh pairs at 5.00 Å and all at 5.80 Å", "energy_meV_per_magnetic_atom": 0.3}, {"order": "spins opposed in 2/3 of the Rh–Rh pairs at 5.00 Å and 2/3 at 5.80 Å", "energy_meV_per_magnetic_atom": 43}]}, "structure": {"cell": {"a": 5.003, "c": 10.056}, "sites": [["Ca", "2b", 0, 0, 0], ["Rh", "2c", "1/3", "2/3", 0.25], ["As", "2d", "2/3", "1/3", 0.25], ["O", "12i", 0.0171, 0.3784, 0.6472]], "relaxed_in": "r²SCAN", "starting_structure": "a calculated one from the Alexandria database"}, "ground_state": {"method": "r²SCAN", "program": "dft", "energy_above_hull_meV_per_atom": 92}, "notes_on_the_results": {"notes": ["By their coarse meshes of k-points, the list's energies can be several meV off.", "The polarisation is averaged over about 0.1 eV, and is negative since it favours the minority spin.", "The magnetic order is undecided, since the lowest states are too close to rank with confidence. One of them has opposed spins and no net moment, and the values are for another.", "No state is clearly lower than this one, of those found from nine collinear starts. The list's distances and energies, per Rh, are from rougher runs with fewer k-points, on the structure relaxed from parallel spins. The list leaves out further states, from +44 up.", "The Rh ions lie on a symmetry axis and, by a rough count from the net moment, may have their d level partly filled. Uniform strains that split it led to no clearly lower state, but no run started from a Jahn–Teller distortion that alternates from ion to ion. So r²SCAN could have missed a gap that needs such a distortion, or an order of the orbitals or charges.", "It is a half-metal, with its gap in the majority spin.", "The ground state leaves out spin–orbit coupling, which is strong on Rh, and can change or remove the moments, and with them the order and any gap."]}}